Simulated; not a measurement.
{"formula": "Cs2TlRuF6", "space_group": "Fm-3m", "property": "band gap", "method": {"name": "HSE06, without phonons or spin–orbit coupling", "program": "dft", "known_error": "In our one test on a magnet of a 4d or 5d metal HSE06's gap was about 2 eV wider than the measured one, and in 44 magnetic insulators of 3d metals it missed by 0.7 eV on average."}, "notes": ["Spin–orbit coupling, which is left out, may narrow this gap.", "In our tests on 202 insulators with thallium, it took 0.15 eV off the gap in the median, and up to 1.0.", "Excitations within a partly filled d shell can absorb light far below this gap.", "An atomic sphere holds only a third to three quarters of a 4d or 5d ion's spin.", "The remaining notes are on the crystal's structure and ground state.", "The magnetic orders were compared without spin–orbit coupling, which is strong on Ru, and can change which is lowest.", "r²SCAN can choose the wrong magnetic order, or give one to a crystal that really has none."], "caution": "The crystal's structure or ground state is in some doubt; see the notes after the results.", "values": {"band_gap_eV": 2.7, "gap_type": "direct", "valence_top_at": "X", "conduction_bottom_at": "X", "least_direct_gap_eV": 2.7, "band_gap_with_spin_orbit_eV": null, "sizes_of_the_largest_moments_within_atomic_spheres_μB": {"Ru": 0.66}}, "structure": {"cell": {"a": 9.281}, "sites": [["Cs", "8c", 0.25, 0.25, 0.25], ["Tl", "4a", 0, 0, 0], ["Ru", "4b", 0.5, 0.5, 0.5], ["F", "24e", 0.2837, 0, 0]], "relaxed_in": "r²SCAN", "starting_structure": "a calculated one from the Materials Project"}, "ground_state": {"method": "r²SCAN", "program": "dft", "energy_above_hull_meV_per_atom": 17, "band_gap_eV": 0.84, "band_gap_with_spin_orbit_eV": 0.83, "magnetic_order": "ferromagnetic", "kind_of_order_is_decided_in_this_method": false}, "notes_on_the_results": {"notes": ["Both edges belong to the minority spin.", "HSE06 with spin–orbit coupling isn't set up here for magnets. The change that the coupling makes in r²SCAN would leave a gap of 2.68 eV, but what it does to this partly filled shell there needn't hold in HSE06.", "The remaining notes are on the crystal's structure and ground state.", "The magnetic order is undecided, since the lowest states are too close to rank with confidence.", "A distortion to a lower symmetry strains the crystal by up to 0.7% and shifts atoms by up to 0.03 Å, which is averaged out in the structure that is given."]}, "run_times": {"this_property": ["HSE06 single point with band energies (10 atoms, 75 k-points, bands at 4 k-points, spin-polarised): 19 s on 16 vCPUs (AMD EPYC)."]}}